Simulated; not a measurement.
{"formula": "Mo3Pd2N", "space_group": "P4_132", "property": "plasma frequency and Fermi velocity", "method": {"name": "r²SCAN", "program": "The DFT code and BoltzTraP2 26.3.1", "known_error": "In our tests on 28 metals, its plasma frequencies missed the measured ones by 13% in the median and were mostly too high, most of all in the magnets Fe and FeSn, at 1.7 and 2.6 times the measured."}, "notes": ["BoltzTraP2 interpolated the bands from 440 irreducible k-points. The sums over the Fermi surface are at 300 K, without spin–orbit coupling. The plasma frequency is Drude's, unscreened. All electrons are taken to have one mean free path λ, which isn't calculated. Correlations that make electrons heavier are left out."], "values": {"plasma_frequency_eV": 1.48, "rms_fermi_velocity_1e5_m_per_s": 2.18, "resistivity_times_mean_free_path_1e-16_ohm_m2": 52.6}, "structure": {"cell": {"a": 6.823}, "sites": [["Mo", "12d", 0.125, 0.2019, 0.4519], ["Pd", "8c", 0.0601, 0.0601, 0.0601], ["N", "4a", 0.375, 0.375, 0.375]], "relaxed_in": "r²SCAN", "starting_structure": "a measured one from the Crystallography Open Database"}, "ground_state": {"method": "r²SCAN", "program": "dft", "energy_above_hull_meV_per_atom": 0, "magnetic_order": "none"}, "notes_on_the_results": {"notes": ["On their own k-mesh, these sums have 0.24 states per eV and atom at the Fermi level."]}, "run_times": {"this_property": ["r²SCAN single point with band energies, 9 runs (24 atoms, 128 k-points): from 22 s (bands at 40 k-points) to 2.7 min (bands at 320 k-points) on 16 vCPUs (AMD EPYC), summing to 12 min.", "BoltzTraP2, band interpolation and Boltzmann transport, 5 runs (24 atoms, 11 bands): from 2 s (19 irreducible k-points) to 6 s (440 irreducible k-points) on 4 vCPUs (Intel Xeon), summing to 16 s.", "Together these used 3.3 vCPU-hours."]}}